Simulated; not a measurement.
{"formula": "BaMgIn3", "space_group": "I4mm", "property": "relaxed structure and formation energy", "method": {"name": "r²SCAN", "program": "dft", "known_error": "On alloys and other crystals with few anions or none in our tests, it missed measured formation enthalpies by 0.05 eV per atom and volumes by 1.5% on average. Its competing phases and elements may have used any of our builds. Put on one zero, their energies agreed within 0.13 meV per atom in nine of ten, but about one magnetic run in fifty ended in another state."}, "notes": ["A learned potential took the relaxation's first steps, and DFT finished it. No distortion of lower symmetry was looked for, except any that an order of spins or orbitals brings, so the crystal may be unstable against one.", "The hull is built from a list of measured and predicted phases of these elements, in the same method. Most of those were relaxed by a learned potential and then loosely by DFT, which in a few left the potential's cell as it was.", "The states at the Fermi level are averaged over about 0.1 eV.", "A label such as In1 counts that element's sites, in the structure's order.", "The formation energy is relative to bcc Ba, hcp Mg and tetragonal In."], "values": {"formation_energy_eV_per_atom": -0.455, "energy_above_hull_meV_per_atom": 45, "cohesive_energy_eV_per_atom": 2.64, "band_gap_eV": 0.0, "states_at_fermi_level_per_eV_per_atom": 0.38, "unenhanced_sommerfeld_coefficient_mJ_per_K2_per_mol_of_atoms": 0.89, "density_g_per_cm3": 5.66, "volume_Å3_per_atom": 29.68, "magnetic_order": "none", "dimensions_of_bonding": 3, "is_polar": true, "nearest_neighbours_Å": {"Mg–In": 2.85, "Ba–In": 3.72}, "neighbours": {"Ba": "12 In (4 at 3.72, 4 at 3.94 and 4 at 3.99 Å) and 4 Mg at 3.74 Å", "Mg": "5 In (1 at 2.85 and 4 at 2.94 Å) and 4 Ba at 3.74 Å", "In1": "1 Mg at 2.85 Å, 4 In at 3.01 Å and 4 Ba at 3.72 Å", "In2": "2 Mg at 2.94 Å, 6 In (2 at 3.01 and 4 at 3.44 Å) and 4 Ba (2 at 3.94 and 2 at 3.99 Å) [distorted cuboctahedron]"}, "lowest_mixture_of_other_formulas": [{"formula": "Ba2MgIn7", "space_group": "P-4m2", "share_of_atoms": 0.5, "formation_energy_eV_per_atom": -0.505, "structure_is_from": "Alexandria"}, {"formula": "Ba2Mg3In5", "space_group": "P-4m2", "share_of_atoms": 0.5, "formation_energy_eV_per_atom": -0.463, "structure_is_by_analogy": true}], "energy_above_that_mixture_meV_per_atom": 30}, "structure": {"cell": {"a": 4.87, "c": 12.514}, "sites": [["Ba", "2a", 0, 0, 0], ["Mg", "2a", 0, 0, 0.3841], ["In", "2a", 0, 0, 0.6119], ["In", "4b", 0, 0.5, 0.2528]], "relaxed_in": "r²SCAN", "before_relaxation": {"source": "a calculated one from the Alexandria database", "space_group": "I4mm", "cell": {"a": 4.927, "c": 12.494}, "sites": [["Ba", "2a", 0, 0, 0], ["Mg", "2a", 0, 0, 0.3818], ["In", "2a", 0, 0, 0.6095], ["In", "4b", 0, 0.5, 0.2512]]}}, "notes_on_the_results": {"notes": ["The crystal lies 45 meV per atom above another structure of this formula, one from the Materials Project in space group I-4m2. That structure has a formation energy of −0.500 eV per atom and 29.6 Å³ per atom, and is listed with 5 atoms in its primitive cell. On its own mesh of k-points, that structure's gap is zero in r²SCAN.", "The relaxed crystal is itself among the listed phases, one built by analogy with a form of BaZnIn₃.", "No moments survive from a start with parallel spins."]}, "run_times": {"relaxation_and_ground_state": ["The learned potential PET-MAD, first guess at the structure, which DFT may not use (5 atoms): 14 s on 4 vCPUs (AMD EPYC).", "r²SCAN single point, 4 runs (5 atoms): from 4 s (200 k-points, light settings) to 11 s (75 k-points, spin-polarised) on 4 vCPUs, summing to 32 s.", "r²SCAN relaxation (5 atoms, 243 k-points, 6 steps): 13 s on 4 vCPUs (AMD EPYC).", "r²SCAN single point with band energies (5 atoms, 288 k-points, bands at 153 k-points): 21 s on 4 vCPUs (Intel Xeon).", "Together these used 5.3 vCPU-minutes."]}}